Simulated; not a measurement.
{"formula": "CaY2Te4", "space_group": "P2/m", "property": "relaxed structure and formation energy", "method": {"name": "r²SCAN+rVV10", "program": "dft", "known_error": "On compounds with a large volume per atom in our tests, it missed measured formation enthalpies by 0.06 eV per atom and volumes by 1.7% on average. Its competing phases and elements may have used any of our builds. Put on one zero, their energies agreed within 0.13 meV per atom in nine of ten, but about one magnetic run in fifty ended in another state."}, "notes": ["A learned potential took the relaxation's first steps, and DFT finished it. No distortion of lower symmetry was looked for, except any that an order of spins or orbitals brings, so the crystal may be unstable against one.", "The values with spin–orbit coupling rest on a further run, with no atom moved. All the others leave it out.", "The hull is built from a list of measured and predicted phases of these elements, in the same method. Most of those were relaxed by a learned potential and then loosely by DFT, which in a few left the potential's cell as it was.", "In our tests the cohesive energies of 22 transition metals missed by 0.4 eV per atom on average, and a compound carries its elements' errors in proportion.", "A label such as Y1 counts that element's sites, in the structure's order.", "The formation energy is relative to fcc Ca, hcp Y (ferromagnetic in r²SCAN+rVV10, unlike the real metal; the moments lower that metal by about 40 meV per Y atom) and trigonal Te.", "The relaxed crystal is itself among the listed phases, one from the Materials Project.", "Without spin–orbit coupling, a narrow gap in r²SCAN+rVV10 of a compound of Sb, Te, Hg or Tl can be too wide as well as too narrow.", "With spin–orbit coupling a gap in r²SCAN+rVV10 is usually too narrow, so it needn't be nearer the real one than the gap without."], "structure": {"cell": {"a": 7.498, "b": 4.386, "c": 7.654, "beta": 108.14}, "sites": [["Ca", "1a", 0, 0, 0], ["Y", "1f", 0, 0.5, 0.5], ["Y", "1g", 0.5, 0, 0.5], ["Te", "2m", 0.2474, 0, 0.7409], ["Te", "2n", 0.2597, 0.5, 0.2526]], "relaxed_in": "r²SCAN+rVV10", "before_relaxation": {"source": "a calculated one from the Materials Project", "space_group": "P2/m", "cell": {"a": 7.553, "b": 4.416, "c": 7.722, "beta": 108.01}, "sites": [["Ca", "1a", 0, 0, 0], ["Y", "1f", 0, 0.5, 0.5], ["Y", "1g", 0.5, 0, 0.5], ["Te", "2m", 0.2453, 0, 0.7378], ["Te", "2n", 0.2596, 0.5, 0.2549]]}}, "values": {"formation_energy_eV_per_atom": -1.741, "energy_above_hull_meV_per_atom": 13, "cohesive_energy_eV_per_atom": 4.73, "band_gap_eV": 0.88, "gap_is_direct": true, "least_direct_gap_eV": 0.88, "density_g_per_cm3": 5.06, "volume_Å3_per_atom": 34.18, "magnetic_order": "none", "formation_energy_with_spin_orbit_eV_per_atom": -1.732, "band_gap_with_spin_orbit_eV": 0.59, "least_direct_gap_with_spin_orbit_eV": 0.59, "dimensions_of_bonding": 3, "is_polar": false, "nearest_neighbours_Å": {"Y–Te": 3.03, "Ca–Te": 3.11}, "neighbours": {"Ca": "6 Te (2 at 3.11 and 4 at 3.16 Å) [CaTe₆ octahedron]", "Y1": "6 Te (4 at 3.09 and 2 at 3.11 Å) [YTe₆ octahedron]", "Y2": "6 Te (2 at 3.03 and 4 at 3.08 Å) [YTe₆ octahedron]", "Te1": "3 Y (1 at 3.03 and 2 at 3.09 Å) and 1 Ca at 3.11 Å", "Te2": "3 Y (2 at 3.08 and 1 at 3.11 Å) and 2 Ca at 3.16 Å"}, "lowest_mixture_of_other_formulas": [{"formula": "Y2Te3", "space_group": "Fddd", "share_of_atoms": 0.714, "formation_energy_eV_per_atom": -1.685, "structure_is_from": "the Materials Project"}, {"formula": "CaTe", "space_group": "Fm-3m", "share_of_atoms": 0.286, "formation_energy_eV_per_atom": -1.927, "structure_is_from": "the Materials Project"}], "energy_above_that_mixture_meV_per_atom": 13}, "notes_on_the_results": {"notes": ["Through its 6 Te, Ca shares edges with 2 Ca and 6 Y, and corners with 6 Y. Through its 6 Te, Y1 shares edges with 4 Ca and 6 Y. Through its 6 Te, Y2 shares edges with 2 Ca and 6 Y, and corners with 6 Ca.", "Another structure of this formula, one built by analogy with a form of BaY₂Te₄, in space group Pnma, lies 28 meV per atom above the crystal.", "No moments survive from a start with parallel spins.", "The band gap is direct, at Γ."]}, "run_times": {"relaxation_and_ground_state": ["r²SCAN+rVV10 single point, 4 runs (7 atoms): from 9 s (36 k-points, spin-polarised) to 12 s (256 k-points) on 4 vCPUs (Intel Xeon), summing to 40 s.", "r²SCAN+rVV10 relaxation (7 atoms, 80 k-points, 5 steps): 19 s on 4 vCPUs (Intel Xeon 6975P-C).", "r²SCAN+rVV10 single point with band energies (7 atoms, 96 k-points, bands at 134 k-points): 7 s on 16 vCPUs (AMD EPYC).", "r²SCAN+rVV10 single point with band energies (7 atoms, 96 k-points, bands at 5 k-points): 7 s on 4 vCPUs (Intel Xeon 6975P-C).", "r²SCAN+rVV10+SOC single point with band energies (7 atoms, 54 k-points, bands at 13 k-points): 31 s on 4 vCPUs (Intel Xeon Platinum 8488C).", "r²SCAN+rVV10+SOC single point with band energies (7 atoms, 54 k-points, with a search for the band edges over many further k-points): 9 s on 16 vCPUs (AMD EPYC).", "Together these used 11 vCPU-minutes."]}}